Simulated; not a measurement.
{"formula": "NbWZn4", "space_group": "F-43m", "property": "relaxed structure and formation energy", "method": {"name": "r²SCAN", "program": "dft", "known_error": "On alloys and other crystals with few anions or none in our tests, it missed measured formation enthalpies by 0.05 eV per atom and volumes by 1.5% on average. Its competing phases and elements may have used any of our builds. Put on one zero, their energies agreed within 0.13 meV per atom in nine of ten, but about one magnetic run in fifty ended in another state."}, "notes": ["A learned potential took the relaxation's first steps, and DFT finished it. No distortion of lower symmetry was looked for, except any that an order of spins or orbitals brings, so the crystal may be unstable against one.", "The values with spin–orbit coupling rest on a further run, with no atom moved. All the others leave it out.", "The hull is built from a list of measured and predicted phases of these elements, in the same method. Most of those were relaxed by a learned potential and then loosely by DFT, which in a few left the potential's cell as it was.", "In our tests the cohesive energies of 22 transition metals missed by 0.4 eV per atom on average, and a compound carries its elements' errors in proportion.", "The states at the Fermi level are averaged over about 0.1 eV.", "The formation energy is relative to bcc Nb, bcc W and hcp Zn.", "Our list of phases has no other structure of this formula, so none was compared."], "structure": {"cell": {"a": 6.97}, "sites": [["Nb", "4a", 0, 0, 0], ["W", "4c", 0.25, 0.25, 0.25], ["Zn", "16e", 0.6246, 0.6246, 0.6246]], "relaxed_in": "r²SCAN", "before_relaxation": {"source": "a calculated one from the Alexandria database", "space_group": "F-43m", "cell": {"a": 7.039}, "sites": [["Nb", "4a", 0, 0, 0], ["W", "4c", 0.25, 0.25, 0.25], ["Zn", "16e", 0.6247, 0.6247, 0.6247]]}}, "values": {"formation_energy_eV_per_atom": -0.088, "energy_above_hull_meV_per_atom": 49, "cohesive_energy_eV_per_atom": 3.47, "band_gap_eV": 0.0, "states_at_fermi_level_per_eV_per_atom": 0.38, "unenhanced_sommerfeld_coefficient_mJ_per_K2_per_mol_of_atoms": 0.9, "density_g_per_cm3": 10.56, "volume_Å3_per_atom": 14.11, "magnetic_order": "none", "formation_energy_with_spin_orbit_eV_per_atom": -0.083, "band_gap_with_spin_orbit_eV": 0.0, "states_at_fermi_level_with_spin_orbit_per_eV_per_atom": 0.39, "dimensions_of_bonding": 3, "is_polar": false, "nearest_neighbours_Å": {"Zn–Zn": 2.46, "Nb–Zn": 2.89, "W–Zn": 2.89}, "neighbours": {"Nb": "12 Zn at 2.89 Å and 4 W at 3.02 Å", "W": "12 Zn at 2.89 Å and 4 Nb at 3.02 Å", "Zn": "6 Zn (3 at 2.46 and 3 at 2.47 Å), 3 W at 2.89 Å and 3 Nb at 2.89 Å [icosahedron]"}, "lowest_mixture_of_other_formulas": [{"formula": "NbZn3", "space_group": "Pm-3m", "share_of_atoms": 0.615, "formation_energy_eV_per_atom": -0.203, "structure_is_from": "the Materials Project"}, {"formula": "NbZn16", "space_group": "Cmcm", "share_of_atoms": 0.218, "formation_energy_eV_per_atom": -0.055, "structure_is_from": "the Materials Project"}, {"formula": "W", "share_of_atoms": 0.167}], "energy_above_that_mixture_meV_per_atom": 49}, "notes_on_the_results": {"notes": ["No lower state came from starting with parallel or opposed spins."]}, "run_times": {"relaxation_and_ground_state": ["The learned potential PET-MAD, first guess at the structure, which DFT may not use (6 atoms): 21 s on 4 vCPUs (AMD EPYC).", "r²SCAN single point, 10 runs: from 6 s (6 atoms, 7×7×7 k-mesh, light settings) to 41 s (12 atoms, 216 k-points, spin-polarised, light settings) on 4 vCPUs (Intel Xeon), summing to 2.5 min.", "r²SCAN relaxation (6 atoms, 432 k-points, 4 steps): 14 s on 4 vCPUs (Intel Xeon).", "r²SCAN single point with band energies (6 atoms, 8×8×8 k-mesh, bands at 96 k-points): 12 s on 4 vCPUs (Intel Xeon).", "r²SCAN single point with density of states (6 atoms, 6×6×6 k-mesh, 12×12×12 k-mesh for the density of states): 13 s on 4 vCPUs (Intel Xeon).", "r²SCAN+SOC single point with density of states (6 atoms, 6×6×6 k-mesh, 12×12×12 k-mesh for the density of states): 17 s on 16 vCPUs (Intel Xeon).", "Together these used 18 vCPU-minutes."]}}